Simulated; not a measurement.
{"formula": "VPdAu2", "space_group": "P2_1/m", "property": "Mössbauer parameters", "of": {"nucleus": "197Au"}, "method": {"name": "r²SCAN", "program": "dft", "known_error": "Those of linear gold(I) were 11 to 38% too small, and those of square-planar gold(III) up to 1.9 mm/s off, most of all where the measured one is near zero. These runs use the DFT code's usual PAW data, as the ground state did."}, "notes": ["The hyperfine field rests on the calculated magnetic order, leaves out its orbital and dipolar parts, which can be as large, and isn't given as a value. It has hardly been tested at this nucleus, and may be several times off.", "Spin–orbit coupling is left out, which can move the gradients at and beside Au. In our tests it moved some heavy elements' by next to nothing, and Bi's in Bi₂Se₃ by over half.", "The gradients are those of the magnetic state, whose order, uneven filling of the orbitals or slight distortion can give a site a gradient or an asymmetry that the structure's symmetry forbids.", "Where the asymmetry is near 1, the signs and Vzz's axis say little.", "The remaining notes are on the crystal's structure and ground state.", "r²SCAN can give a metal moments that are too large, or that the real one lacks, and can choose the wrong order."], "caution": "The crystal's structure or ground state is in some doubt; see the notes after the results.", "structure": {"cell": {"a": 5.733, "b": 3.922, "c": 6.361, "beta": 115.46}, "sites": [["V", "2e", 0.195, 0.25, 0.1183], ["Pd", "2e", 0.69, 0.25, 0.1119], ["Au", "2e", 0.4362, 0.25, 0.6271], ["Au", "2e", 0.9433, 0.25, 0.6444]], "relaxed_in": "r²SCAN", "starting_structure": "a calculated one from the Alexandria database"}, "values": {"sites": {"Au1": {"isomer_shift_mm_per_s": null, "quadrupole_splitting_mm_per_s": -0.64, "Vzz_1e21_V_per_m2": -5.46, "asymmetry": 0.81, "Vzz_axis": "at 41° to its shortest bond (to Pd)", "contact_hyperfine_field_T": null}, "Au2": {"isomer_shift_mm_per_s": null, "quadrupole_splitting_mm_per_s": -0.89, "Vzz_1e21_V_per_m2": -7.65, "asymmetry": 0.78, "Vzz_axis": "at 63° to its shortest bond (to V)", "contact_hyperfine_field_T": null}}}, "ground_state": {"method": "r²SCAN", "program": "dft", "energy_above_hull_meV_per_atom": null, "magnetic_order": "antiferromagnetic"}, "notes_on_the_results": {"notes": ["The parameters are for atoms at rest. Velocities are for the γ ray of 77.3 keV. The splitting has the sign of eQVzz, for the ground level's tabulated quadrupole moment Q of +547 mb (Stone, IAEA, INDC(NDS)-0833, 2021). A site's number counts its element's sites in the structure's order.", "At Au1 the isomer shift comes out as +1.49 mm/s.", "At Au1 the calculation gives a contact hyperfine field of size 24.6 T.", "At Au2 the isomer shift comes out as +2.14 mm/s.", "At Au2 the calculation gives a contact hyperfine field of size 20.9 T.", "By Löwdin's projections in the DFT code, Au1's d orbitals hold 9.70 electrons, and dxy + dx²−y² − (dxz + dyz)/2 − dz² is 0.00, with z along the axis of Vzz; Au2's d orbitals hold 9.68 electrons, and dxy + dx²−y² − (dxz + dyz)/2 − dz² is −0.02, with z along the axis of Vzz. These counts move charge from anions to cations, so they compare only between sites with like neighbours, and to about 0.03 electron. A positive imbalance makes Vzz more positive, but uneven p orbitals, which aren't counted, often outweigh it.", "The isomer shift is against a source in Pt, from the density at the nucleus by a straight line that is fitted to the measured shifts of 12 sites. It misses those by nearly a fifth of their range, so the shift isn't given as a value.", "The remaining notes are on the crystal's structure and ground state.", "In its magnetic order, a distortion strains the crystal by up to 0.4%, which is averaged out in the structure that is given.", "We don't give the energy above the hull, which is in doubt."]}, "run_times": {"this_property": ["r²SCAN single point with electric field gradients (16 atoms, 720 k-points, spin-polarised): 5.3 min on 16 vCPUs (Intel Xeon).", "r²SCAN single point with electric field gradients on a coarser k-mesh as a check (16 atoms, 384 k-points, spin-polarised): 4.3 min on 16 vCPUs (Intel Xeon).", "r²SCAN single point (16 atoms, 384 k-points, spin-polarised): 2.5 min on 16 vCPUs (AMD EPYC).", "Together these used 3.2 vCPU-hours."]}}